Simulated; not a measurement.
{"formula": "La7VO7Se5", "space_group": "Cmcm", "property": "relaxed structure and formation energy", "method": {"name": "r²SCAN", "program": "dft", "known_error": "On oxides and halides in our tests, it missed measured formation enthalpies by 0.07 eV per atom and volumes by 1% on average. Its competing phases and elements may have used any of our builds. Put on one zero, their energies agreed within 0.13 meV per atom in nine of ten, but about one magnetic run in fifty ended in another state."}, "notes": ["A learned potential took the relaxation's first steps, and DFT finished it. No distortion of lower symmetry was looked for, except any that an order of spins or orbitals brings, so the crystal may be unstable against one.", "The hull is built from a list of measured and predicted phases of these elements, in the same method. Most of those were relaxed by a learned potential and then loosely by DFT, which in a few left the potential's cell as it was.", "In our tests the cohesive energies of 22 transition metals missed by 0.4 eV per atom on average, and a compound carries its elements' errors in proportion.", "A label such as La1 counts that element's sites, in the structure's order.", "Our list of phases has no other structure of this formula, so none was compared.", "r²SCAN can choose the wrong magnetic order, or give one to a crystal that really has none."], "caution": "Some of these results are doubtful; see the notes after them.", "values": {"formation_energy_eV_per_atom": -3.116, "energy_above_hull_meV_per_atom": 0, "cohesive_energy_eV_per_atom": 6.35, "band_gap_eV": 0.81, "gap_is_direct": false, "least_direct_gap_eV": 0.84, "density_g_per_cm3": 6.08, "volume_Å3_per_atom": 20.88, "magnetic_order": "ferromagnetic", "kind_of_order_is_decided_in_this_method": false, "net_moment_μB_per_formula_unit": 2.0, "dimensions_of_bonding": 3, "is_polar": false, "nearest_neighbours_Å": {"V–O": 1.96, "La–O": 2.32, "V–Se": 2.71, "La–Se": 3.08}, "neighbours": {"La1": "4 O (2 at 2.32 and 2 at 2.41 Å) and 2 Se at 3.16 Å [1 more Se at 4.01 Å]", "La2": "4 O (2 at 2.35, 1 at 2.36 and 1 at 2.53 Å) and 4 Se (2 at 3.21 and 2 at 3.55 Å) [1 more Se at 4.06 Å]", "La3": "3 O (1 at 2.34 and 2 at 2.38 Å) and 5 Se (1 at 3.08, 2 at 3.25 and 2 at 3.47 Å) [LaO₃Se₅ square antiprism; 1 more Se at 3.98 Å]", "La4": "4 O (1 at 2.41 and 3 at 2.45 Å) and 4 Se (2 at 3.24 and 2 at 3.25 Å)", "V": "2 O at 1.96 Å (180° apart) and 4 Se at 2.71 Å [VO₂Se₄ octahedron, angles 85 to 95°]", "O1 and O4": "4 La at 2.32 to 2.45 Å", "O2": "4 La (1 at 2.36, 1 at 2.41 and 2 at 2.45 Å)", "O3": "1 V at 1.96 Å and 3 La (2 at 2.38 and 1 at 2.53 Å)", "Se1 and Se2": "6 La at 3.16 to 3.25 Å", "Se3": "2 V at 2.71 Å (95° apart) and 5 La (1 at 3.08, 2 at 3.47 and 2 at 3.55 Å)"}, "shortest_distances_of_other_pairs_Å": {"La–V": 3.65, "La–La": 3.78, "V–V": 4.0}, "lowest_mixture_of_other_formulas": [{"formula": "La2OSe2", "space_group": "P2_1/c", "share_of_atoms": 0.5, "formation_energy_eV_per_atom": -2.876, "structure_is_from": "the Materials Project"}, {"formula": "La2O2Se", "space_group": "P-3m1", "share_of_atoms": 0.25, "formation_energy_eV_per_atom": -3.395, "structure_is_from": "the Materials Project"}, {"formula": "LaVO3", "space_group": "R-3c", "share_of_atoms": 0.25, "formation_energy_eV_per_atom": -3.287, "structure_is_by_analogy": true}], "energy_above_that_mixture_meV_per_atom": -7}, "structure": {"cell": {"a": 3.998, "b": 12.922, "c": 32.334}, "sites": [["La", "4c", 0, 0.0589, 0.25], ["La", "8f", 0, 0.0369, 0.114], ["La", "8f", 0, 0.3234, 0.0629], ["La", "8f", 0, 0.3677, 0.187], ["V", "4a", 0, 0, 0], ["O", "4c", 0, 0.4672, 0.25], ["O", "8f", 0, 0.0231, 0.6831], ["O", "8f", 0, 0.0802, 0.5514], ["O", "8f", 0, 0.4423, 0.1174], ["Se", "4c", 0, 0.7485, 0.25], ["Se", "8f", 0, 0.2741, 0.6318], ["Se", "8f", 0, 0.38, 0.5297]], "relaxed_in": "r²SCAN", "before_relaxation": {"source": "a calculated one from the Open Quantum Materials Database", "space_group": "Cmcm", "cell": {"a": 3.987, "b": 12.851, "c": 32.264}, "sites": [["La", "4c", 0, 0.0579, 0.25], ["La", "8f", 0, 0.0355, 0.1143], ["La", "8f", 0, 0.3208, 0.0631], ["La", "8f", 0, 0.3654, 0.187], ["V", "4a", 0, 0, 0], ["O", "4c", 0, 0.4656, 0.25], ["O", "8f", 0, 0.0243, 0.6832], ["O", "8f", 0, 0.0829, 0.5521], ["O", "8f", 0, 0.4403, 0.1176], ["Se", "4c", 0, 0.747, 0.25], ["Se", "8f", 0, 0.2764, 0.6322], ["Se", "8f", 0, 0.3786, 0.5304]]}}, "notes_on_the_results": {"notes": ["Through its 3 to 4 O and 2 to 5 Se, each La shares faces with 0 to 4 La and 0 to 1 V, edges with 6 to 8 La and 0 to 3 V, and corners with 4 to 8 La and 0 to 2 V. Through its 2 O and 4 Se, V shares faces with 2 La, edges with 6 La and 2 V, and corners with 8 La.", "The formation energy is relative to double hcp La, bcc V, O₂ molecules and trigonal Se.", "The LaVO₃ in the mixture lies 5 meV per atom below a measured form, which is in space group Pnma (COD 1008645).", "The magnetic order is undecided, since the lowest states are too close to rank with confidence.", "A distortion to a lower symmetry shifts atoms by up to 0.04 Å, which is averaged out in the structure that is given.", "The band gap is indirect, from a point near k = (0.29, 0.25, 0) to a point near k = (0.38, 0.95, 0). Both edges of the gap belong to the majority spin. The least direct gap within one spin lies at a point near k = (0.26, 0.43, 0). Here k is in the reciprocal axes of the conventional cell.", "Without a U, the gap in r²SCAN of a compound with moments on an open d shell can be several times too narrow."]}, "run_times": {"relaxation_and_ground_state": ["The learned potential PET-OMat, first guess at the structure, which DFT may not use (40 atoms): 10 s on 4 vCPUs (AMD EPYC).", "r²SCAN single point, 27 runs: from 12 s (40 atoms, 27 k-points, light settings) to 8.5 min (80 atoms, 60 k-points, spin-polarised) on 16 vCPUs, summing to 59 min.", "r²SCAN relaxation, 6 runs (spin-polarised): from 85 s (40 atoms, 40 k-points, 7 steps) to 6.0 min (80 atoms, 20 k-points, 6 steps) on 16 vCPUs (AMD EPYC), summing to 25 min.", "r²SCAN single point with band energies, 3 runs (40 atoms, 60 k-points, spin-polarised): from 1.9 min (bands at 12 k-points) to 3.8 min (bands at 98 k-points) on 16 vCPUs (AMD EPYC), summing to 7.8 min.", "Together these used 24 vCPU-hours."]}}